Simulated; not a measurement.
{"formula": "LiSc2Br6", "space_group": "C2/c", "property": "band gap", "method": {"name": "HSE06, without phonons or spin–orbit coupling", "program": "dft", "known_error": "We have no test on such magnets, and in our tests on 44 magnetic insulators of 3d metals HSE06 missed the measured gap by 0.7 eV on average."}, "notes": ["HSE06's band edges were sought on its k-mesh, at points where the ground state's bands lie at or near their edges, and where its own levels pointed to a narrower gap. So a place that symmetry doesn't fix is usually taken from those bands, and is only rough.", "Coordinates of k are in the reciprocal axes of the conventional cell.", "The remaining notes are on the crystal's structure and ground state.", "r²SCAN+rVV10 can choose the wrong magnetic order, or give one to a crystal that really has none."], "structure": {"cell": {"a": 13.034, "b": 11.365, "c": 6.686, "beta": 100.97}, "sites": [["Li", "4e", 0, 0.085, 0.25], ["Sc", "8f", 0.2448, 0.4016, 0.9894], ["Br", "8f", 0.117, 0.2493, 0.1125], ["Br", "8f", 0.1273, 0.0753, 0.6322], ["Br", "8f", 0.1347, 0.4207, 0.6225]], "relaxed_in": "r²SCAN+rVV10", "starting_structure": "a calculated one from the Alexandria database"}, "values": {"band_gap_eV": 1.45, "gap_type": "indirect, but nearly direct", "valence_top_at": "near k = (0.09, 0.41, −0.37)", "conduction_bottom_at": "zone-boundary point k = (0.5, 0.5, −0.5)", "least_direct_gap_eV": 1.46, "least_direct_gap_at": "zone-boundary point k = (0.5, 0.5, −0.5)", "sizes_of_the_largest_moments_within_atomic_spheres_μB": {"Sc": 0.32}}, "ground_state": {"method": "r²SCAN+rVV10", "program": "dft", "energy_above_hull_meV_per_atom": 18, "band_gap_eV": 0.68, "magnetic_order": "antiferromagnetic"}, "notes_on_the_results": {"notes": ["At their nearest, the two edges' k-points lie 0.22 Å⁻¹ apart."]}, "run_times": {"this_property": ["HSE06 single point with band energies (18 atoms, 18 k-points, bands at 6 k-points, spin-polarised): 47 s on 16 vCPUs (Intel Xeon)."]}}